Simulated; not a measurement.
{"material": "amorphous Al₀.₉Mg₀.₁O₀.₈₈N₀.₃₈ on GaN", "family": "amorphous insulators on GaN and silicon carbide", "design": {"channel": "GaN", "host": "Al", "guest": "Mg", "share": 0.1, "nitrogen": 0.3}, "what": "one cell of amorphous Al₀.₉Mg₀.₁O₀.₈₈N₀.₃₈", "formula": "Al52Mg6N22O51", "method": "Quenched from the melt with the learned potential PET-MAD, which also gave the vibrations, and relaxed with its cell in r²SCAN (our DFT code). The gap with vibrations is from one snapshot, so its difference from the gap at rest is noisy. A gap is at Γ. It passes over one filled level for every 20 anions, and up to as many empty ones that are spread over fewer than ten atoms. The optical permittivity is from r²SCAN in VASP.", "check_against_measurements": {"summary": "Barriers for holes were compared with 18 photoemission values from three groups, mostly of simple oxides on GaN. A change of insulator within one group's values was 0.63 eV off, against 1.03 eV for predicting no change, but among the metal oxides alone it was hardly better than predicting no change. Barriers for electrons failed the same check (1.6 eV off, no better than no change), and oxynitrides, the interface's own dipole and the other properties are unchecked.", "properties": {"barrier for holes": {"bar": "missed, with an error in a change of 0.63 eV, where 0.5 was allowed and predicting no change gives 1.03", "least_change_taken_as_resolved": "0.65 eV"}}, "failed": {"barrier for electrons": "an error in a change of 1.63 eV, against a bar of 0.50 and 1.60 for predicting no change"}}, "known_limit": "Against 12 measured cases on GaN and SiC, ten of this method's conduction edges were within about 0.8 eV, as often high as low. MgO's was about 3 eV too low, and that of an oxide of Al and Ti 1.5 eV too high. So a change in the barrier for electrons between insulators was no better than predicting none.", "caveats": ["By our own rule, a cell is partly crystallised if its cations' strongest Bragg peak is over half a perfect crystal's. Glassy ones have 0.15 to 0.4 of it, and some lie between.", "The hybrid's gaps of these glasses can miss those of real films by about 2 eV either way. Silica's is 9.9 eV against a measured 8.9 (Afanas'ev and Stesmans, 2000), and MgO's barriers on GaN are 2.3 eV for holes and 0.1 for electrons, against a measured 1.2 and 2.8 (Supardan and colleagues, 2019)."], "quench_ps": 14.1, "partly_crystallised": false, "gap_ev": {"r2scan": 3.358, "hse06": 4.225, "dielectric_dependent_pbe0": 5.499, "dielectric_dependent_pbe0_with_vibrations": 5.476}, "cations": {"Al": {"anions_around": 4.192, "median_bond_angstrom": 1.824}, "Mg": {"anions_around": 4.5, "median_bond_angstrom": 2.09}}, "largest_force_left_ev_angstrom": 0.028, "structure_from_learned_potential": {"lattice_angstrom": [[11.408, 0.0, 0.0], [0.0, 11.408, 0.0], [0.0, 0.0, 11.408]], "sites_fractional": [["O", 0.4262, 0.9446, 0.9596], ["Al", 0.9658, 0.534, 0.0034], ["Al", 0.1438, 0.9645, 0.5898], ["Mg", 0.0987, 0.4256, 0.7377], ["O", 0.6687, 0.4607, 0.3996], ["O", 0.1335, 0.8067, 0.1554], ["N", 0.0638, 0.6934, 0.3519], ["O", 0.0201, 0.4766, 0.4578], ["Al", 0.3884, 0.0071, 0.8211], ["O", 0.8522, 0.4444, 0.0623], ["Al", 0.2261, 0.6074, 0.6476], ["O", 0.6513, 0.0874, 0.9955], ["N", 0.4849, 0.5689, 0.2632], ["Al", 0.8178, 0.8692, 0.9017], ["N", 0.9328, 0.8812, 0.7825], ["N", 0.2136, 0.0028, 0.4444], ["O", 0.0137, 0.88, 0.5574], ["Mg", 0.3669, 0.5017, 0.116], ["Al", 0.3567, 0.0361, 0.07], ["O", 0.0489, 0.4054, 0.9502], ["O", 0.6506, 0.3996, 0.1467], ["O", 0.5112, 0.7927, 0.6126], ["Al", 0.7267, 0.7727, 0.1421], ["O", 0.9399, 0.3518, 0.7598], ["O", 0.7171, 0.0864, 0.4266], ["Al", 0.0744, 0.1269, 0.0475], ["N", 0.0695, 0.1003, 0.6464], ["O", 0.7082, 0.4933, 0.8596], ["Al", 0.7085, 0.0686, 0.5835], ["Al", 0.352, 0.9482, 0.3604], ["Al", 0.0837, 0.0776, 0.3463], ["Al", 0.341, 0.364, 0.6051], ["O", 0.7217, 0.691, 0.7483], ["Mg", 0.4294, 0.7413, 0.1908], ["Al", 0.8664, 0.8579, 0.6293], ["O", 0.8255, 0.52, 0.6396], ["Al", 0.6936, 0.3522, 0.2917], ["Al", 0.0045, 0.736, 0.2112], ["N", 0.4593, 0.357, 0.7122], ["Al", 0.3884, 0.3315, 0.8574], ["O", 0.0941, 0.6059, 0.7266], ["O", 0.6981, 0.6359, 0.2113], ["Al", 0.8946, 0.9646, 0.1575], ["Al", 0.5925, 0.5463, 0.1376], ["Al", 0.8008, 0.1301, 0.0276], ["O", 0.5882, 0.5571, 0.6136], ["O", 0.3022, 0.2042, 0.6004], ["Al", 0.2651, 0.1607, 0.454], ["O", 0.6802, 0.9222, 0.8522], ["Al", 0.6181, 0.0304, 0.1417], ["O", 0.7331, 0.7545, 0.9818], ["O", 0.5017, 0.9992, 0.7241], ["O", 0.3116, 0.9765, 0.2078], ["Al", 0.0866, 0.5331, 0.3338], ["N", 0.924, 0.6294, 0.888], ["Al", 0.3848, 0.5049, 0.3779], ["Al", 0.0362, 0.7159, 0.8194], ["Al", 0.8195, 0.1369, 0.3247], ["Al", 0.9243, 0.3459, 0.1645], ["Al", 0.6259, 0.6006, 0.3471], ["O", 0.696, 0.3311, 0.6668], ["Al", 0.5572, 0.115, 0.4169], ["O", 0.3973, 0.1399, 0.3697], ["O", 0.8712, 0.986, 0.9984], ["O", 0.7892, 0.262, 0.9351], ["O", 0.8714, 0.7181, 0.5603], ["N", 0.8453, 0.296, 0.2977], ["O", 0.2433, 0.5502, 0.3303], ["O", 0.4175, 0.158, 0.868], ["Al", 0.4409, 0.2345, 0.2464], ["Al", 0.9415, 0.2877, 0.9018], ["O", 0.3738, 0.618, 0.4925], ["N", 0.0424, 0.036, 0.1945], ["Mg", 0.4753, 0.172, 0.6897], ["O", 0.512, 0.9548, 0.4101], ["Al", 0.7287, 0.6373, 0.5895], ["O", 0.0071, 0.1402, 0.8834], ["O", 0.9434, 0.0845, 0.4139], ["O", 0.3151, 0.6642, 0.0715], ["N", 0.2202, 0.2886, 0.8145], ["N", 0.1617, 0.7694, 0.9014], ["N", 0.2402, 0.993, 0.7513], ["O", 0.1765, 0.7168, 0.5457], ["O", 0.3399, 0.7949, 0.3362], ["O", 0.9115, 0.2896, 0.5278], ["Al", 0.1892, 0.3389, 0.9623], ["N", 0.5609, 0.3301, 0.9252], ["Al", 0.1686, 0.9491, 0.1528], ["N", 0.8712, 0.8147, 0.1903], ["Al", 0.5735, 0.8733, 0.9646], ["Al", 0.5346, 0.1849, 0.9756], ["Mg", 0.5813, 0.394, 0.5427], ["O", 0.3198, 0.4193, 0.974], ["N", 0.2002, 0.019, 0.0093], ["Al", 0.5975, 0.8482, 0.4954], ["O", 0.222, 0.4552, 0.6173], ["N", 0.5878, 0.8696, 0.1299], ["O", 0.9445, 0.2199, 0.0696], ["O", 0.3561, 0.6322, 0.7306], ["N", 0.054, 0.4075, 0.2352], ["Al", 0.6376, 0.6549, 0.8944], ["Al", 0.5956, 0.8704, 0.7272], ["Al", 0.1985, 0.1592, 0.7248], ["O", 0.5819, 0.2433, 0.3181], ["Al", 0.9849, 0.3433, 0.3931], ["O", 0.5277, 0.7687, 0.8518], ["Al", 0.605, 0.3874, 0.7796], ["Al", 0.7046, 0.3874, 0.9916], ["Al", 0.0195, 0.7284, 0.5012], ["N", 0.7087, 0.9092, 0.6012], ["N", 0.4729, 0.1361, 0.122], ["N", 0.1432, 0.2285, 0.37], ["Al", 0.4619, 0.6473, 0.6176], ["Al", 0.9623, 0.0471, 0.7642], ["O", 0.4173, 0.384, 0.4696], ["N", 0.5352, 0.59, 0.001], ["Al", 0.1806, 0.9216, 0.8836], ["N", 0.7717, 0.0729, 0.1867], ["Al", 0.8423, 0.3679, 0.6422], ["Mg", 0.3904, 0.659, 0.9038], ["Al", 0.9499, 0.1464, 0.5564], ["O", 0.0497, 0.6203, 0.101], ["Al", 0.1825, 0.3104, 0.233], ["Al", 0.244, 0.6949, 0.4039], ["O", 0.6581, 0.7093, 0.4509], ["O", 0.8424, 0.0985, 0.6612], ["Al", 0.1711, 0.7067, 0.0459], ["Al", 0.8245, 0.5737, 0.785], ["O", 0.3382, 0.3507, 0.2288], ["O", 0.5775, 0.155, 0.5639], ["O", 0.1758, 0.244, 0.0868]]}, "structure_after_r2scan": {"lattice_angstrom": [[11.104, -0.106, -0.247], [-0.106, 11.888, 0.058], [-0.247, 0.058, 11.328]], "sites_fractional": [["O", 0.4166, 0.9423, 0.9617], ["Al", 0.9707, 0.5199, 0.0169], ["Al", 0.1435, 0.9783, 0.5948], ["Mg", 0.1078, 0.405, 0.7309], ["O", 0.6791, 0.469, 0.3937], ["O", 0.1337, 0.8069, 0.1562], ["N", 0.0629, 0.6909, 0.3561], ["O", 0.0244, 0.4769, 0.4431], ["Al", 0.3746, 0.9935, 0.8182], ["O", 0.848, 0.4349, 0.0649], ["Al", 0.2359, 0.5884, 0.6433], ["O", 0.6372, 0.0745, 0.993], ["N", 0.4877, 0.5769, 0.2609], ["Al", 0.829, 0.8925, 0.9051], ["N", 0.947, 0.9167, 0.792], ["N", 0.2138, 0.0088, 0.4464], ["O", 0.0204, 0.8827, 0.558], ["Mg", 0.3428, 0.5055, 0.1342], ["Al", 0.3432, 0.0305, 0.0651], ["O", 0.0472, 0.3953, 0.9623], ["O", 0.641, 0.4079, 0.1473], ["O", 0.5165, 0.7912, 0.605], ["Al", 0.7299, 0.7779, 0.1404], ["O", 0.9391, 0.3483, 0.7597], ["O", 0.7127, 0.0925, 0.4291], ["Al", 0.0658, 0.1221, 0.0455], ["N", 0.0698, 0.1131, 0.6438], ["O", 0.7186, 0.4559, 0.8518], ["Al", 0.7068, 0.0649, 0.5844], ["Al", 0.3448, 0.9422, 0.363], ["Al", 0.081, 0.0802, 0.3493], ["Al", 0.3473, 0.3591, 0.5958], ["O", 0.7232, 0.6748, 0.756], ["Mg", 0.4279, 0.7455, 0.198], ["Al", 0.8796, 0.8658, 0.6384], ["O", 0.8287, 0.5202, 0.6376], ["Al", 0.6931, 0.3595, 0.2913], ["Al", 0.0035, 0.7408, 0.2148], ["N", 0.4625, 0.3549, 0.7111], ["Al", 0.3902, 0.3486, 0.8581], ["O", 0.1214, 0.5693, 0.7438], ["O", 0.7056, 0.6418, 0.2071], ["Al", 0.8896, 0.9711, 0.1697], ["Al", 0.5942, 0.5525, 0.1318], ["Al", 0.7924, 0.1301, 0.0325], ["O", 0.5925, 0.5679, 0.5913], ["O", 0.3053, 0.2047, 0.6011], ["Al", 0.2677, 0.1603, 0.4537], ["O", 0.6867, 0.9296, 0.8455], ["Al", 0.6081, 0.026, 0.1461], ["O", 0.7581, 0.7724, 0.9814], ["O", 0.4873, 0.9875, 0.7203], ["O", 0.3077, 0.9722, 0.2077], ["Al", 0.0838, 0.5351, 0.3178], ["N", 0.9295, 0.6048, 0.8915], ["Al", 0.3875, 0.5143, 0.3773], ["Al", 0.0576, 0.6652, 0.8297], ["Al", 0.8107, 0.145, 0.3252], ["Al", 0.9224, 0.3372, 0.1634], ["Al", 0.6378, 0.6065, 0.3446], ["O", 0.696, 0.3298, 0.651], ["Al", 0.5524, 0.1198, 0.4188], ["O", 0.3968, 0.1486, 0.3679], ["O", 0.8741, 0.999, 0.009], ["O", 0.7776, 0.2555, 0.9395], ["O", 0.8814, 0.724, 0.5823], ["N", 0.8439, 0.2962, 0.297], ["O", 0.2455, 0.5575, 0.3124], ["O", 0.4083, 0.1385, 0.8587], ["Al", 0.4402, 0.2353, 0.2408], ["Al", 0.9324, 0.2899, 0.9048], ["O", 0.3653, 0.6158, 0.4938], ["N", 0.0417, 0.0366, 0.1992], ["Mg", 0.4692, 0.1654, 0.6943], ["O", 0.5098, 0.957, 0.4072], ["Al", 0.7373, 0.6417, 0.5932], ["O", 0.0034, 0.1542, 0.8856], ["O", 0.9394, 0.0923, 0.4144], ["O", 0.3197, 0.6647, 0.0708], ["N", 0.2255, 0.2885, 0.8189], ["N", 0.1533, 0.7671, 0.9006], ["N", 0.2235, 0.9891, 0.7498], ["O", 0.1733, 0.7021, 0.5564], ["O", 0.3338, 0.7943, 0.3443], ["O", 0.9209, 0.2993, 0.5261], ["Al", 0.1911, 0.3329, 0.9668], ["N", 0.5507, 0.3171, 0.927], ["Al", 0.1579, 0.9471, 0.1508], ["N", 0.8733, 0.8258, 0.2024], ["Al", 0.5728, 0.8962, 0.96], ["Al", 0.5204, 0.175, 0.9723], ["Mg", 0.5875, 0.4118, 0.5373], ["O", 0.3178, 0.4261, 0.9793], ["N", 0.1789, 0.0088, 0.0025], ["Al", 0.6035, 0.8492, 0.4891], ["O", 0.2259, 0.4434, 0.6071], ["N", 0.5898, 0.8692, 0.1261], ["O", 0.9391, 0.2142, 0.0776], ["O", 0.3699, 0.6244, 0.7297], ["N", 0.0587, 0.4045, 0.2264], ["Al", 0.6513, 0.6849, 0.8956], ["Al", 0.5912, 0.8772, 0.7225], ["Al", 0.2051, 0.1599, 0.7321], ["O", 0.584, 0.249, 0.3195], ["Al", 0.9943, 0.3437, 0.3892], ["O", 0.5323, 0.7836, 0.8529], ["Al", 0.6136, 0.362, 0.7783], ["Al", 0.6951, 0.3861, 0.9944], ["Al", 0.022, 0.7353, 0.5045], ["N", 0.716, 0.9109, 0.6024], ["N", 0.4649, 0.1309, 0.1221], ["N", 0.1406, 0.2287, 0.37], ["Al", 0.4679, 0.6505, 0.6142], ["Al", 0.9603, 0.0721, 0.7613], ["O", 0.421, 0.3939, 0.4638], ["N", 0.5616, 0.592, 0.9838], ["Al", 0.1319, 0.9156, 0.8684], ["N", 0.7638, 0.0743, 0.1901], ["Al", 0.8452, 0.3729, 0.6345], ["Mg", 0.4035, 0.6565, 0.9046], ["Al", 0.9465, 0.1595, 0.5527], ["O", 0.0504, 0.6199, 0.1122], ["Al", 0.1819, 0.3041, 0.2309], ["Al", 0.2379, 0.6912, 0.4076], ["O", 0.6693, 0.7183, 0.4445], ["O", 0.8383, 0.1157, 0.6595], ["Al", 0.1718, 0.7111, 0.0492], ["Al", 0.8186, 0.5532, 0.7901], ["O", 0.3382, 0.3489, 0.226], ["O", 0.5703, 0.1394, 0.5713], ["O", 0.1779, 0.2335, 0.0868]]}, "run_times": ["r²SCAN and HSE06 on the channel's crystal in our DFT code (4 atoms): 11 s on 16 vCPUs (Intel Xeon).", "melt, quench and vibrations of the glass with PET-MAD, 6 runs (131 atoms): 2,316 to 3,597 s each on 4 vCPUs (AMD EPYC).", "r²SCAN relaxation of the glass in our DFT code, 6 runs (131 atoms): 83 to 249 s each on 16 vCPUs (AMD EPYC, Intel Xeon).", "levels of the glass in our DFT code, once with HSE06 and twice with dielectric-dependent PBE0, 6 runs (131 atoms): 194 to 344 s each on 16 vCPUs (AMD EPYC, Intel Xeon).", "melt and quench of the insulator on the channel with PET-MAD, 10 runs (314 atoms): 769 to 3,253 s each on 16 vCPUs (AMD EPYC, Intel Xeon).", "r²SCAN relaxation of the stack in our DFT code, 10 runs (404 atoms): 302 to 786 s each on 16 vCPUs (AMD EPYC, Intel Xeon)."]}